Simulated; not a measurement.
{"formula": "GeSi2O6", "space_group": "C2/c", "property": "elastic stiffness", "method": {"name": "r²SCAN, from the stresses under strains of about 1% with the atoms relaxed, at 0 K", "program": "dft", "known_error": "In our tests of r²SCAN on semiconductors and insulators without moments, the bulk modulus was typically 6% from the measured one (167 crystals), and the shear modulus 4%, mostly too high (57)."}, "notes": ["The constants are the independent ones, in Voigt's notation, with x along a and y in the plane of a and b.", "The first three moduli are a polycrystal's, as Hill's means of Reuss's and Voigt's bounds, and they give the sound speeds and the Debye temperature. The hydrostatic bulk modulus is a single crystal's, in the limit of zero pressure. The minimum conductivity is Cahill's estimate of what vibrations alone would carry in the same solid fully disordered, at high temperature, and isn't the crystal's.", "An elastically stable crystal can still have unstable vibrations.", "The remaining notes are on the crystal's structure and ground state.", "The gap in r²SCAN is typically 20 to 30% too narrow, by our tests."], "caution": "Some of these results are doubtful; see the notes after them.", "structure": {"cell": {"a": 10.458, "b": 10.718, "c": 5.202, "beta": 120.38}, "sites": [["Ge", "4e", 0, 0.2088, 0.25], ["Si", "8f", 0.2117, 0.4201, 0.2928], ["O", "8f", 0.1145, 0.1161, 0.5543], ["O", "8f", 0.1092, 0.297, 0.1539], ["O", "8f", 0.1745, 0.4807, 0.5319]], "relaxed_in": "r²SCAN", "starting_structure": "a calculated one from the Alexandria database"}, "values": {"bulk_modulus_GPa": 24.9, "shear_modulus_GPa": 25.4, "young_modulus_GPa": 56.9, "poisson_ratio": 0.12, "elastically_stable": true, "elastic_constants_GPa": {"C11": 62.5, "C12": 2.1, "C13": 23.8, "C22": 34.2, "C23": 12.1, "C33": 76.9, "C44": 25.6, "C55": 29.3, "C66": 49.0, "C15": 8.9, "C25": -7.6, "C35": -9.6, "C46": 20.5}, "density_g_per_cm3": 2.97, "hydrostatic_bulk_modulus_GPa": 22.0, "bulk_modulus_bounds_GPa": [22.0, 27.7], "shear_modulus_bounds_GPa": [21.0, 29.8], "universal_anisotropy_index": 2.4, "bulk_over_shear_modulus": 0.98, "young_moduli_along_x_y_z_GPa": [50.1, 31.0, 60.0], "linear_compressibilities_along_x_y_z_per_TPa": [12.2, 27.7, 5.52], "longitudinal_sound_speed_km_per_s": 4.45, "transverse_sound_speed_km_per_s": 2.93, "mean_sound_speed_km_per_s": 3.2, "debye_temperature_K": 396, "minimum_lattice_thermal_conductivity_W_per_m_K": 0.99}, "ground_state": {"method": "r²SCAN", "program": "dft", "energy_above_hull_meV_per_atom": 42, "magnetic_order": "none"}, "notes_on_the_results": {"notes": ["The crystal is so anisotropic that its polycrystal's shear modulus, and what follows from that, is only a rough guide.", "The remaining notes are on the crystal's structure and ground state.", "The crystal's relaxation moved far from the starting structure."]}, "run_times": {"this_property": ["r²SCAN relaxation in a fixed cell for the elastic constants, 9 runs (18 atoms, 80 k-points): from 9 s (5 steps) to 27 s (6 steps) on 16 vCPUs, summing to 2.0 min."]}}